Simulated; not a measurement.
{"formula": "AgTaO3", "space_group": "R-3c", "property": "point defect", "of": {"defect": "Sr on Ag's site"}, "method": {"name": "r²SCAN supercell at one k-point, searched from several starting structures in PBEsol, corrected for its size, and set against HSE06's band edges", "program": "VASP 6.6.1, with our DFT code for the band edges and the permittivity, and pydefect 0.10.1 for the correction"}, "notes": ["Only the nearest neighbours are listed, so longer bonds may be left out. In such a compound of Ta, HSE06's gap may be too wide as well as too narrow, and the levels' depths err with it. The edges' error also passes into the formation energies of charged states, and of those with a shallow or localised carrier.", "The remaining notes are on the crystal's structure and ground state.", "r²SCAN puts Cu's and Ag's filled d levels too high, so such a compound's gap is typically 0.8 to 1.5 eV too narrow, and can close."], "caution": "Some of these results are doubtful; see the notes after them.", "structure": {"cell": {"a": 5.522, "c": 13.763}, "sites": [["Ag", "6a", 0, 0, 0.25], ["Ta", "6b", 0, 0, 0], ["O", "18e", 0.442, 0, 0.25]], "relaxed_in": "r²SCAN", "starting_structure": "a calculated one from the Materials Project"}, "values": {"host_band_gap_eV": 3.37, "stable_charges": [1, 0], "further_charges_may_be_stable": true, "transition_levels": [{"charges": "+1/0", "above_valence_band_eV": 3.37, "below_conduction_band_eV": 0.0, "kind": "shallow donor"}], "formation_energy_with_fermi_level_at_valence_band_top_eV": {"+1": -1.1, "0": 2.27}, "formation_energy_with_fermi_level_in_mid_gap_eV": 0.59, "growth_for_these_energies": {"chemical_potentials_from_elements_at_0_K_eV": {"Sr": -7.46, "Ag": -0.05}, "in_equilibrium_with": ["solid Ag₂Ta₄O₁₁ from the Materials Project", "solid Ag₃O from the Materials Project", "solid SrTa₄O₁₁ from the Materials Project"]}}, "ground_state": {"method": "r²SCAN", "program": "our DFT code", "energy_above_hull_meV_per_atom": 0, "magnetic_order": "none"}, "notes_on_the_results": {"notes": ["Charges from +1 to −1 were calculated, in a supercell of 60 atoms whose images lie 9.6 Å apart. There, at one mean-value k-point, away from Γ, VASP relaxed ten defect structures with PBEsol, and then, with r²SCAN, the best at each charge that the defect held. A relaxation stops, often at its first step in the second functional, once it is predicted to gain under 4 meV more in the first or 8 meV in the second, and that gain is counted. One that runs out of steps may have up to 50 meV left. The size correction (after Kumagai and Oba) uses a static permittivity taken as over 200. In our DFT code's perturbation theory with r²SCAN a polar vibration is too near zero in frequency to fix the permittivity, and that vibration is taken as real and very soft.", "Aligned by the mean electrostatic potential, HSE06's valence-band top lies 0.84 eV below r²SCAN's, and its conduction-band bottom 0.28 eV above r²SCAN's, whose gap is 2.25 eV with the supercell's settings. These values leave out spin–orbit coupling, which narrows the ground state's gap by 0.06 eV. Unless it is said below, a deep level stays put while those edges move, so its depth changes by that edge's shift.", "The level (+1/0) is shallow: no deeper state of its electron was found by a search that began in PBEsol, and a hydrogen-like model with a calculated band mass of 0.48 free-electron masses binds it by under 0.01 eV.", "At a charge of +1, it has 12 O at 2.50 to 3.02 Å, where Ag had 12 O at 2.44 to 3.08 Å.", "By these energies the crystal can't form from O₂ at 1000 K and 1 bar (−1.10 eV for O), so the growth that needs the least of that gas is taken, whether or not it is the best.", "At a charge of −1 the extra electrons spread widely from each of the search's usual starting structures that settled in PBEsol, whose conduction band lies too low. So four distorted starting structures were relaxed again at a k-point where that band lies 0.05 eV higher. None gave a settled structure with those electrons localised in the gap. A DX centre isn't ruled out.", "With the Fermi level less than 1.10 eV above the valence-band top its energy is below zero, so it would form until it had pushed the Fermi level back."], "on_the_method": {"known_error": "Twenty donors' levels were 0.15 eV from measured ones on average, but the seven deeper than 0.1 eV were 0.4 off and the worst 1.4; formation energies were 0.5 eV off for Schottky and Frenkel pairs, nearly all in halides, and a like calculation of neutral oxygen vacancies was 0.8 eV off."}}, "run_times": {"this_property": ["Our DFT code, HSE06 single point with band energies (10 atoms, 4×4×4 k-mesh, bands at 2 k-points): 22 s on 16 vCPUs (AMD EPYC).", "Our DFT code, r²SCAN single point with band energies (10 atoms, 196 k-points, bands at 4 k-points): 9 s on 4 vCPUs (AMD EPYC).", "Our DFT code, r²SCAN DFPT Γ-point phonons, permittivity and Born charges with their ground state (10 atoms, 5×5×5 k-mesh, further k-points of its own for the field's response): 20 s on 16 vCPUs (AMD EPYC).", "Our DFT code, r²SCAN DFPT Γ-point phonons with their ground state (10 atoms, 8×8×8 k-mesh): 35 s on 16 vCPUs (AMD EPYC).", "pydefect, finite-size charge corrections, 11 runs: 2 to 3 s each on 4 vCPUs (AMD EPYC), summing to 25 s.", "Its runs, timed or not, include those on the perfect crystal, and any on an element, but not those behind its hull of competing phases."]}}